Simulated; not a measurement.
{"formula": "K4Ac3NpS8", "space_group": "R-3m", "property": "relaxed structure and formation energy", "method": {"name": "r²SCAN+rVV10", "program": "dft", "known_error": "On compounds of Pa to Cm in our tests, with or without rVV10, it missed over 50 measured formation enthalpies by 0.07 to 0.08 eV per atom and 147 volumes by 2.2% on average."}, "notes": ["A learned potential took the relaxation's first steps, and DFT finished it. No distortion of lower symmetry was looked for, except any that an order of spins or orbitals brings, so the crystal may be unstable against one.", "The values with spin–orbit coupling rest on a further run, with no atom moved and the spins started along c. All the others leave it out. With Pa to Cm we haven't tested the coupling's effect on the formation energy against measurement, and it can differ much between functionals and between programs.", "The hull is built from a list of measured and predicted phases of these elements, in the same method. Most of those were relaxed by a learned potential and then loosely by DFT, which in a few left the potential's cell as it was.", "In our tests the cohesive energies of Th to Cm missed by up to 1 eV per atom.", "A label such as K1 counts that element's sites, in the structure's order.", "The formation energy is relative to bcc K, fcc Ac, α-Np and orthorhombic S₈.", "Our list of phases has no other structure of this formula, so none was compared.", "A partly filled 5f shell has several states in r²SCAN, and a calculation can end in one that is up to 0.1 eV per atom above the lowest, with another gap and another ranking of the magnetic orders.", "The moments on neptunium are the spins alone, without the orbital moment, which opposes the spin and is usually as large or larger. The real moments on neptunium, and their order, may be quite different, or they may vanish.", "Actinium and neptunium have no stable isotopes, so this crystal is radioactive.", "With spin–orbit coupling a gap in r²SCAN+rVV10 is usually too narrow, so it needn't be nearer the real one than the gap without.", "r²SCAN+rVV10 can choose the wrong magnetic order, or give one to a crystal that really has none."], "caution": "Some of these results are doubtful; see the notes after them.", "structure": {"cell": {"a": 8.698, "c": 21.83}, "sites": [["K", "3a", 0, 0, 0], ["K", "9e", 0.5, 0, 0], ["Ac", "9d", 0.5, 0, 0.5], ["Np", "3b", 0, 0, 0.5], ["S", "6c", 0, 0, 0.2403], ["S", "18h", 0.1608, 0.8392, 0.5712]], "relaxed_in": "r²SCAN+rVV10", "before_relaxation": {"source": "a calculated one from the Alexandria database", "space_group": "R-3m", "cell": {"a": 8.726, "c": 22.213}, "sites": [["K", "3a", 0, 0, 0], ["K", "9e", 0.5, 0, 0], ["Ac", "9d", 0.5, 0, 0.5], ["Np", "3b", 0, 0, 0.5], ["S", "6c", 0, 0, 0.239], ["S", "18h", 0.1598, 0.8402, 0.5695]]}}, "values": {"formation_energy_eV_per_atom": -2.122, "energy_above_hull_meV_per_atom": 8, "cohesive_energy_eV_per_atom": 4.92, "band_gap_eV": 1.29, "density_g_per_cm3": 4.64, "volume_Å3_per_atom": 29.8, "magnetic_order": "ferromagnetic", "kind_of_order_is_decided_in_this_method": false, "net_moment_μB_per_formula_unit": 4.0, "formation_energy_with_spin_orbit_eV_per_atom": -2.107, "band_gap_with_spin_orbit_eV": 1.03, "dimensions_of_bonding": 3, "is_polar": false, "nearest_neighbours_Å": {"Np–S": 2.88, "Ac–S": 2.98, "K–S": 3.23}, "neighbours": {"K1": "6 S at 3.33 Å [KS₆ octahedron, angles 85 to 95°]", "K2": "6 S at 3.23 Å [KS₆ octahedron, angles 81 to 99°]", "Ac": "6 S (2 at 2.98 and 4 at 2.99 Å) [AcS₆ octahedron, angles 82 to 98°]", "Np": "6 S at 2.88 Å [NpS₆ octahedron, angles 86 to 94°]", "S1": "3 Ac at 2.98 Å and 3 K at 3.23 Å", "S2": "1 Np at 2.88 Å, 2 Ac at 2.99 Å and 3 K (2 at 3.23 and 1 at 3.33 Å)"}, "lowest_mixture_of_other_formulas": [{"formula": "KAcS2", "space_group": "R-3m", "share_of_atoms": 0.75, "formation_energy_eV_per_atom": -2.193, "structure_is_by_analogy": true}, {"formula": "KNpS2", "space_group": "R-3m", "share_of_atoms": 0.25, "formation_energy_eV_per_atom": -1.941, "structure_is_from": "Alexandria"}], "energy_above_that_mixture_meV_per_atom": 8}, "notes_on_the_results": {"notes": ["Through its 6 S, Ac shares edges with 4 Ac and 2 Np. Through its 6 S, Np shares edges with 6 Ac. That count leaves out K.", "The magnetic order is undecided, since the lowest states are too close to rank with confidence.", "The gap depends on the order: in r²SCAN+rVV10 and on the same k-points, another state, with opposed spins and no net moment, has a gap that is 0.08 eV wider.", "Whether the band gap is direct is left open, since the calculated cell is nearly 4 copies of a smaller one, whose bands it folds together. r²SCAN puts the filled 5f levels of neptunium too high and the empty ones too low, so the real gap may be much wider than r²SCAN's.", "A run with spin–orbit coupling can settle in several states, so it was started both afresh and from the saved density of a run without the coupling. The start from the density gives the values with the coupling, since it ended 70 meV per Np atom below the fresh start, which had a gap of 0.98 eV. These starts can't rule out a still lower state. Each run that read the density was on the DFT code, and its time includes a repeat of the run that saved it."]}, "run_times": {"relaxation_and_ground_state": ["The learned potential PET-OMat, first guess at the structure, which DFT may not use (16 atoms): 9 s on 4 vCPUs (AMD EPYC).", "r²SCAN+rVV10 single point, 3 runs (16 atoms, spin-polarised): from 92 s (3×3×3 k-mesh, light settings) to 2.7 min (3×3×3 k-mesh) on 4 vCPUs (Intel Xeon), summing to 6.1 min.", "r²SCAN+rVV10 single point, 8 runs (spin-polarised): from 42 s (16 atoms, 4×4×4 k-mesh, light settings) to 4.5 min (64 atoms, 16 k-points, light settings) on 16 vCPUs (Intel Xeon), summing to 14 min.", "r²SCAN+rVV10 relaxation (16 atoms, 3×3×3 k-mesh, spin-polarised, 6 steps): 1.9 min on 16 vCPUs (Intel Xeon).", "r²SCAN+rVV10 single point with band energies, 3 runs (16 atoms, spin-polarised): from 49 s (16 k-points, bands at 10 k-points) to 67 s (98 k-points, bands at 35 k-points) on 16 vCPUs (Intel Xeon), summing to 3.0 min.", "r²SCAN+rVV10+SOC single point with band energies, 4 runs (16 atoms, 16 k-points): from 2.9 min (bands at 10 k-points) to 8.4 min (with a search for the band edges over many further k-points) on 16 vCPUs (Intel Xeon), summing to 19 min.", "Together these used 11 vCPU-hours."]}}